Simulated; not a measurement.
{"material": "amorphous SiO₂/largely crystalline HfO₂ with an oxide layer of C, at 10.9×10¹⁴ cations/cm²", "family": "thinner and thicker dipole layers between amorphous silica and largely crystalline hafnia", "design": {"dopant": "C", "codopant": null, "share": 50, "cations": 12}, "added_cations_1e14_per_cm2": {"C": 10.88}, "method": "Learned potentials made this structure. NEP89 quenched the two films, and PET-MAD relaxed them, and then, with every mass set to 25 u, melted the middle of the stack at 5000 K, held it at 3200 K for 4.5 ps, cooled it to 1400 K in 9 ps and then to 100 K, and relaxed it. r²SCAN at 500 eV (PAW, Γ point, dipole correction) then relaxed it for up to 12 steps, towards 0.12 eV/Å. Atoms tagged 0 stayed where the potentials put them, and those tagged 2 moved as one body. The undoped stacks' and crystalline oxides' values were calculated beforehand in the DFT code, with the same PAW files. A threshold shift is the vacuum step of a blank, which is the same stack with a layer of HfO₂, less this stack's. In trials with C alone, at eight cations a cell, no chain of bonds joined the silica to the hafnia in 12 of 16 cells. The shift of such a cell is that of two separate faces with the oxide between them, and not of a bonded gate stack. About half of the carbon was free CO₂. The blank's layer has as many cations as this one. What HSE06 adds to the blank is taken from a blank with eight. No cell was tested for whether bonds still join the silica to the hafnia.", "check_against_measurements": "At this dose the method failed its check. With La, Al and Y, mean shifts from the blank were 0.37 V off, where predicting no shift gives 0.29, though the three came out in the measured order. From the stack with no layer, which wasn't the check's zero, they were 0.20 V off. The measured values were interpolated or scaled from other doses, and the other elements and quantities are unchecked at this one. No measured shift was compared for C.", "limits": "There is no silicon channel, gate metal or fixed charge, and the layer was put at the interface by hand. The potentials have no explicit long-range electrostatics. PET-MAD's energies favour large dipoles more than r²SCAN's do, so it probably exaggerates differences between layers. The slab's free faces can set its gap. The melt's height is fixed by an assumed volume for each oxide, which the added thickness mostly repeats.", "note": "This is one small glass. Its step scatters from glass to glass by 0.6 to 1.2 V, depending on the layer, so only the mean of many is a prediction. A state's shares are as the DFT code divides it among the atoms, and another division would give other shares.", "zero_of_the_shifts": "The blank only adds HfO₂ to HfO₂, which should shift nothing, yet its vacuum step lies 0.41 ± 0.05 V from that of the stack with no layer, for an unknown cause. So the zero of these shifts is unsure by about that much, and those from the blank were mostly more negative than the measured ones.", "r2SCAN": {"vacuum_step_hafnia_less_silica_eV": -0.54, "slab_gap_eV": 1.115, "highest_filled_state_shares": {"O": 0.95, "Si": 0.0, "Hf": 0.04, "C": 0.01}, "lowest_empty_state_shares": {"O": 0.96, "Si": 0.02, "Hf": 0.0, "C": 0.01}, "threshold_shift_V": -1.264, "largest_force_left_eV_per_angstrom": 3.75, "dopants": {"C": {"effective_coordination_number": 1.89, "oxygen_bond_angstrom": 1.159, "share_of_its_oxygens_on_Si": 0.0, "share_of_its_oxygens_on_Hf": 0.26}}, "Si_O_Si_bridges": 47, "oxygens_on_one_Si": 2, "O_O_bonds": 2}, "structure_from_the_learned_potentials": {"cell_angstrom": [10.5, 10.5, 32.0], "elements": "O O Si O O O O Si O O O Si O O O Si O Si Si O O O O O O O Si O Si Si O O O Si O O Si O Si O Si O O O O Si O O Si O Si O O O O Si O O Si O O Si Si O O Si Si O Si Si O O O O Hf O O O O O O O O O Hf Hf O Hf Hf O O Hf O Hf O O O Hf O Hf Hf O O O O O O Hf Hf O O O Hf Hf O O Hf O Hf O O Hf O O O Hf O O O O Hf Hf O Hf O O O Hf O O O O Hf Hf O O C O O C O O O O O O O O O O O O C O C C C C C C O C O C O O O C O O", "tags": "100010011000011001001011001001101010111110011001111100111000010011110011221211122212221211122112112121212221221112121211222212211112221121112121111111111111111111111111111111111111", "positions_angstrom": [[6.452, 9.061, 9.799], [10.329, 9.98, 5.356], [3.38, 1.358, 6.06], [6.757, 5.049, 8.253], [0.704, 9.109, 9.82], [6.169, 8.656, 5.556], [4.841, 9.188, 7.738], [3.812, 9.016, 11.713], [4.454, 2.496, 11.067], [3.032, 5.545, 5.131], [8.821, 7.913, 5.432], [7.364, 7.682, 6.1], [7.902, 3.769, 6.284], [8.567, 7.365, 9.996], [2.508, 1.876, 9.835], [0.332, 0.782, 6.175], [10.494, 8.426, 7.465], [4.032, 2.082, 9.154], [10.331, 9.633, 8.554], [9.469, 2.91, 8.28], [8.946, 4.761, 10.265], [4.723, 3.605, 8.881], [5.167, 6.003, 10.089], [5.143, 0.855, 9.39], [10.488, 4.592, 6.576], [1.016, 7.548, 5.166], [10.067, 3.776, 9.592], [3.54, 8.05, 5.794], [9.413, 3.357, 6.72], [5.476, 6.358, 11.657], [9.024, 7.63, 14.587], [0.295, 0.471, 7.778], [5.151, 2.469, 13.245], [10.304, 8.426, 5.834], [4.733, 7.726, 12.162], [1.853, 0.997, 5.739], [1.505, 1.895, 11.1], [7.102, 6.35, 11.813], [0.874, 9.416, 11.393], [4.949, 5.026, 12.495], [4.005, 1.585, 12.398], [9.912, 2.078, 5.852], [6.963, 6.157, 5.796], [6.491, 3.865, 10.792], [0.794, 4.704, 9.044], [3.625, 4.202, 5.897], [1.872, 6.428, 7.297], [4.231, 10.478, 12.384], [7.799, 8.486, 9.124], [3.895, 9.173, 10.122], [5.8, 4.616, 9.471], [0.256, 2.884, 10.772], [3.558, 1.579, 7.666], [3.666, 2.724, 5.208], [6.442, 4.761, 19.554], [5.098, 9.754, 9.211], [2.237, 8.776, 12.026], [4.324, 0.111, 5.592], [2.386, 6.914, 5.813], [5.187, 4.408, 6.265], [7.48, 7.823, 7.699], [8.533, 6.133, 11.035], [4.714, 9.126, 6.137], [2.556, 3.998, 7.121], [0.769, 0.508, 11.474], [9.891, 7.519, 13.212], [5.407, 3.542, 11.981], [4.674, 7.439, 21.171], [6.7, 4.818, 6.642], [1.29, 4.928, 7.533], [9.657, 6.306, 12.197], [8.784, 9.767, 8.991], [6.418, 5.726, 26.804], [1.168, 8.48, 25.044], [3.008, 3.299, 21.524], [1.16, 5.752, 24.852], [6.485, 4.637, 16.062], [2.936, 9.867, 23.18], [9.923, 3.58, 19.191], [4.672, 8.482, 25.032], [4.671, 0.506, 24.847], [6.419, 0.476, 26.8], [8.147, 7.446, 21.184], [2.916, 5.727, 26.798], [9.921, 9.6, 25.341], [8.166, 1.763, 26.437], [2.868, 7.186, 22.928], [8.167, 7.012, 26.434], [1.162, 0.788, 22.727], [4.554, 4.658, 21.297], [1.436, 6.021, 18.913], [4.668, 1.764, 26.431], [4.667, 3.23, 25.042], [4.721, 0.817, 22.723], [6.419, 4.69, 23.122], [9.918, 8.164, 26.869], [9.881, 9.869, 23.174], [8.102, 0.812, 22.725], [6.416, 8.167, 26.856], [4.69, 6.028, 22.718], [4.668, 7.016, 26.426], [8.179, 2.173, 21.146], [6.416, 2.917, 26.865], [6.414, 1.951, 22.919], [1.164, 3.227, 25.041], [9.915, 5.722, 26.804], [8.174, 8.476, 25.044], [9.784, 8.712, 21.528], [9.913, 4.346, 25.334], [9.915, 2.915, 26.862], [1.154, 2.345, 21.244], [10.005, 7.177, 22.858], [8.154, 6.034, 22.715], [2.915, 4.348, 25.334], [7.693, 4.172, 14.137], [2.921, 8.166, 26.855], [3.028, 8.69, 21.547], [9.921, 0.474, 26.813], [9.81, 3.281, 21.535], [8.274, 1.586, 17.005], [2.916, 2.916, 26.861], [2.921, 9.599, 25.33], [8.174, 0.501, 24.856], [4.669, 5.752, 24.849], [8.141, 9.922, 21.224], [1.166, 1.763, 26.433], [2.922, 0.475, 26.798], [2.786, 8.364, 15.78], [2.93, 1.869, 22.979], [6.425, 9.882, 23.167], [6.41, 3.449, 21.307], [6.418, 4.348, 25.336], [8.164, 3.223, 25.041], [1.165, 7.014, 26.433], [9.89, 1.868, 22.992], [10.063, 4.598, 23.136], [8.165, 5.751, 24.852], [1.188, 6.032, 22.837], [2.795, 4.594, 23.158], [6.416, 7.189, 22.987], [1.164, 0.505, 24.852], [1.17, 9.78, 21.293], [6.425, 9.599, 25.33], [6.412, 8.602, 21.544], [2.647, 0.571, 18.02], [9.26, 5.001, 17.486], [5.799, 7.826, 18.388], [3.955, 3.58, 17.147], [6.386, 3.451, 19.22], [5.273, 10.216, 15.618], [8.283, 4.661, 21.304], [5.171, 10.187, 16.741], [2.899, 3.396, 19.199], [5.187, 7.208, 17.64], [0.794, 4.025, 14.297], [2.444, 2.053, 12.478], [1.052, 3.286, 16.481], [8.67, 1.588, 12.955], [0.092, 7.254, 14.655], [10.242, 1.055, 14.575], [4.678, 9.913, 21.247], [8.16, 9.835, 16.458], [2.826, 10.078, 18.564], [2.991, 9.066, 19.126], [2.758, 7.202, 15.792], [1.35, 6.082, 20.105], [0.93, 3.66, 15.384], [10.14, 8.968, 19.093], [7.088, 4.406, 15.102], [9.464, 1.323, 13.754], [10.196, 8.835, 12.35], [8.223, 0.461, 16.727], [2.749, 6.046, 15.814], [9.584, 4.297, 18.332], [1.284, 7.216, 20.834], [6.41, 8.482, 19.14], [10.466, 9.242, 18.059], [3.442, 3.497, 18.167], [1.291, 5.013, 20.942], [4.644, 2.172, 21.143]]}, "structure_after_r2SCAN": {"cell_angstrom": [10.5, 10.5, 32.0], "elements": "O O Si O O O O Si O O O Si O O O Si O Si Si O O O O O O O Si O Si Si O O O Si O O Si O Si O Si O O O O Si O O Si O Si O O O O Si O O Si O O Si Si O O Si Si O Si Si O O O O Hf O O O O O O O O O Hf Hf O Hf Hf O O Hf O Hf O O O Hf O Hf Hf O O O O O O Hf Hf O O O Hf Hf O O Hf O Hf O O Hf O O O Hf O O O O Hf Hf O Hf O O O Hf O O O O Hf Hf O O C O O C O O O O O O O O O O O O C O C C C C C C O C O C O O O C O O", "tags": "100010011000011001001011001001101010111110011001111100111000010011110011221211122212221211122112112121212221221112121211222212211112221121112121111111111111111111111111111111111111", "positions_angstrom": [[6.447, 9.062, 9.795], [10.329, 9.98, 5.356], [3.38, 1.358, 6.06], [6.757, 5.049, 8.253], [0.727, 9.124, 9.805], [6.169, 8.656, 5.556], [4.841, 9.188, 7.738], [3.798, 9.049, 11.709], [4.475, 2.495, 11.07], [3.032, 5.545, 5.131], [8.821, 7.913, 5.432], [7.364, 7.682, 6.1], [7.902, 3.769, 6.284], [8.564, 7.368, 9.998], [2.513, 1.91, 9.841], [0.332, 0.782, 6.175], [10.494, 8.426, 7.465], [4.037, 2.089, 9.151], [10.331, 9.633, 8.554], [9.469, 2.91, 8.28], [8.943, 4.774, 10.28], [4.723, 3.605, 8.881], [5.14, 6.021, 10.06], [5.153, 0.868, 9.375], [10.488, 4.592, 6.576], [1.016, 7.548, 5.166], [10.054, 3.788, 9.591], [3.54, 8.05, 5.794], [9.413, 3.357, 6.72], [5.438, 6.381, 11.628], [9.052, 7.79, 14.604], [0.295, 0.471, 7.778], [5.118, 2.507, 13.255], [10.304, 8.426, 5.834], [4.714, 7.755, 12.138], [1.853, 0.997, 5.739], [1.502, 1.925, 11.101], [7.062, 6.381, 11.789], [0.875, 9.443, 11.375], [4.899, 5.053, 12.46], [3.995, 1.611, 12.409], [9.912, 2.078, 5.852], [6.963, 6.157, 5.796], [6.477, 3.901, 10.796], [0.783, 4.711, 9.041], [3.625, 4.202, 5.897], [1.872, 6.428, 7.297], [4.216, 10.505, 12.391], [7.796, 8.486, 9.123], [3.885, 9.221, 10.121], [5.787, 4.63, 9.464], [0.243, 2.901, 10.774], [3.558, 1.579, 7.666], [3.666, 2.724, 5.208], [6.872, 4.13, 19.164], [5.101, 9.767, 9.205], [2.227, 8.803, 12.025], [4.324, 0.111, 5.592], [2.386, 6.914, 5.813], [5.187, 4.408, 6.265], [7.48, 7.823, 7.699], [8.511, 6.145, 11.046], [4.714, 9.126, 6.137], [2.556, 3.998, 7.121], [0.769, 0.533, 11.452], [9.867, 7.576, 13.205], [5.402, 3.568, 11.989], [4.698, 7.445, 21.12], [6.7, 4.818, 6.642], [1.29, 4.928, 7.533], [9.587, 6.326, 12.25], [8.786, 9.763, 8.996], [6.445, 5.784, 26.758], [1.194, 8.538, 24.998], [3.047, 3.305, 21.473], [1.186, 5.811, 24.806], [6.505, 5.074, 15.61], [2.948, 9.906, 23.133], [9.835, 3.617, 19.092], [4.698, 8.54, 24.986], [4.697, 0.565, 24.801], [6.445, 0.534, 26.754], [8.176, 7.47, 21.154], [2.942, 5.786, 26.752], [9.947, 9.658, 25.295], [8.193, 1.821, 26.391], [2.877, 7.216, 22.868], [8.193, 7.07, 26.388], [1.181, 0.842, 22.673], [4.643, 4.655, 21.18], [1.166, 6.055, 18.836], [4.694, 1.823, 26.385], [4.693, 3.289, 24.996], [4.74, 0.848, 22.677], [6.436, 4.74, 23.119], [9.944, 8.223, 26.823], [9.923, 9.915, 23.133], [8.131, 0.864, 22.656], [6.442, 8.226, 26.81], [4.746, 6.002, 22.646], [4.694, 7.075, 26.38], [8.257, 2.171, 21.039], [6.442, 2.976, 26.819], [6.437, 1.949, 22.784], [1.19, 3.286, 24.995], [9.942, 5.781, 26.758], [8.2, 8.535, 24.998], [9.817, 8.734, 21.499], [9.94, 4.405, 25.288], [9.941, 2.974, 26.816], [1.187, 2.385, 21.176], [10.036, 7.218, 22.831], [8.144, 6.031, 22.668], [2.941, 4.406, 25.288], [7.437, 4.057, 13.741], [2.948, 8.225, 26.809], [3.057, 8.712, 21.522], [9.948, 0.533, 26.767], [9.817, 3.33, 21.461], [8.116, 2.552, 16.696], [2.942, 2.975, 26.815], [2.947, 9.658, 25.284], [8.2, 0.56, 24.81], [4.696, 5.81, 24.802], [8.174, 9.938, 21.185], [1.193, 1.822, 26.387], [2.949, 0.534, 26.752], [2.464, 8.083, 16.299], [2.935, 1.919, 22.964], [6.454, 9.912, 23.133], [6.422, 3.375, 20.968], [6.444, 4.407, 25.29], [8.191, 3.282, 24.995], [1.191, 7.072, 26.387], [9.917, 1.924, 22.933], [10.078, 4.634, 23.093], [8.192, 5.81, 24.806], [1.198, 6.066, 22.8], [2.844, 4.638, 23.08], [6.429, 7.227, 22.947], [1.19, 0.563, 24.806], [1.191, 9.82, 21.229], [6.451, 9.658, 25.284], [6.439, 8.626, 21.522], [2.244, 0.504, 18.082], [9.036, 5.224, 17.622], [5.698, 7.635, 18.497], [4.076, 3.315, 17.022], [6.036, 2.908, 19.101], [4.868, 10.462, 15.714], [8.276, 4.691, 21.243], [4.855, 10.188, 16.812], [3.036, 3.452, 19.084], [5.024, 6.949, 17.875], [0.434, 4.041, 14.153], [2.437, 2.084, 12.475], [0.833, 3.108, 16.242], [7.934, 1.399, 12.113], [0.086, 7.348, 14.64], [9.316, 1.212, 13.929], [4.704, 9.916, 21.216], [7.912, 10.799, 16.655], [2.607, 10.039, 18.6], [2.976, 9.055, 19.122], [2.426, 6.94, 16.144], [1.213, 6.138, 20.032], [0.633, 3.579, 15.199], [9.95, 8.813, 18.97], [6.974, 4.564, 14.69], [8.629, 1.306, 13.017], [10.174, 8.855, 12.292], [8.009, 1.429, 16.68], [2.406, 5.806, 15.991], [9.37, 4.43, 18.38], [1.25, 7.261, 20.759], [6.4, 8.376, 19.07], [10.115, 8.962, 17.875], [3.629, 3.372, 18.078], [1.204, 5.067, 20.864], [4.573, 2.132, 21.092]]}, "run_times": ["melt and quench of 2 cells with the learned potential PET-MAD, 64 runs (180 atoms): 2,877 to 6,051 s each on 4 vCPUs (AMD EPYC, Intel Xeon).", "r²SCAN relaxation, 117 runs (180 atoms): 285 to 1,718 s each on 16 vCPUs (AMD EPYC, Intel Xeon).", "HSE06 single point, 3 runs (180 atoms): 545 to 676 s each on 16 vCPUs (AMD EPYC).", "r²SCAN relaxation, 4 runs (180 atoms): 902 to 1,943 s each on 16 vCPUs (AMD EPYC, Intel Xeon)."]}